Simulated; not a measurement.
{"formula": "Zr6MoRh", "space_group": "I4/mmm", "property": "electric field gradients and quadrupole couplings", "method": {"name": "r²SCAN", "program": "dft", "known_error": "In our tests on 74 crystals, 83 quadrupole couplings of various elements lay typically 10% from the measured ones, and within 25% four times in five, though small ones can be far off."}, "notes": ["The gradients are for atoms at rest. Vzz is the tensor's principal value of largest size. A coupling is the size of eQVzz/h, for the isotope's tabulated quadrupole moment Q (Stone, IAEA, INDC(NDS)-0833, 2021). A site's number counts its element's sites in the structure's order."], "caution": "Some of these results are doubtful; see the notes after them.", "values": {"sites": {"Zr1": {"Vzz_1e21_V_per_m2": 1.88, "asymmetry": 0.0, "isotope": "91Zr", "quadrupole_coupling_size_MHz": 8.0, "highest_NQR_line_MHz": 2.4}, "Zr2": {"Vzz_1e21_V_per_m2": -1.63, "asymmetry": 0.69, "isotope": "91Zr", "quadrupole_coupling_size_MHz": 6.94, "highest_NQR_line_MHz": 1.93}, "Mo": {"Vzz_1e21_V_per_m2": -2.91, "asymmetry": 0.0, "Vzz_axis": "along c", "isotope": "95Mo", "quadrupole_coupling_size_MHz": 1.55, "highest_NQR_line_MHz": 0.464}, "Rh": {"Vzz_1e21_V_per_m2": 4.77, "asymmetry": 0.0}}}, "structure": {"cell": {"a": 4.69, "c": 14.921}, "sites": [["Zr", "4e", 0, 0, 0.2434], ["Zr", "8g", 0, 0.5, 0.1084], ["Mo", "2a", 0, 0, 0], ["Rh", "2b", 0, 0, 0.5]], "relaxed_in": "r²SCAN", "starting_structure": "a calculated one from the Alexandria database"}, "ground_state": {"method": "r²SCAN", "program": "dft", "energy_above_hull_meV_per_atom": 48, "magnetic_order": "none"}, "notes_on_the_results": {"notes": ["By Löwdin's projections, Mo's d orbitals hold 5.60 electrons, and dxy + dx²−y² − (dxz + dyz)/2 − dz² is −0.03, with z along the axis of Vzz. These counts move charge from anions to cations, so they compare only between sites with like neighbours, and to about 0.03 electron. A positive imbalance makes Vzz more positive, but uneven p orbitals, which aren't counted, often outweigh it.", "At Zr1, Zr2 and Rh, a coarser mesh of k-points may change the gradient by up to a quarter, or by 0.04 × 10²¹ V/m² where it is small."]}, "run_times": {"this_property": ["r²SCAN single point with electric field gradients (8 atoms, 2,700 k-points): 14 s on 16 vCPUs (AMD EPYC).", "r²SCAN single point with electric field gradients (8 atoms, 1,125 k-points): 23 s on 4 vCPUs (AMD EPYC).", "r²SCAN single point (8 atoms, 576 k-points): 16 s on 4 vCPUs (AMD EPYC).", "Together these used 6.3 vCPU-minutes."]}}